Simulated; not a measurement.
{"formula": "CuS2O5", "space_group": "C2/c", "property": "electronic permittivity and Born charges", "method": {"name": "HSE06 perturbation theory, with the ions held, on the structure from r²SCAN+rVV10, in its magnetic order", "program": "dft", "known_error": "In our tests of HSE06 on 15 magnetic insulators, beside four in which it gave no value or didn't finish, the electronic permittivity was typically 6% from the measured one, and no crystal's mean error was much over 10%, except in two compounds of Eu, whose values were 20 and 51% too high, but no tested crystal was made of layers or chains."}, "notes": ["The indices and the reflectance, at normal incidence, hold well below the gap and above the vibrations, and the polarisability is by Clausius and Mossotti's relation. A single permittivity is a mean over directions, and the single index and the reflectance follow from the mean electronic permittivity. The principal indices are listed lowest first, and the birefringence is their spread.", "Tensors have x along a and y in the plane of a and b, and a Born tensor is that of the atom at its site's listed position, with a row for each direction of the field. An element's sites are numbered in the structure's order.", "The structure's stability wasn't tested in HSE06.", "The remaining notes are on the crystal's structure and ground state.", "r²SCAN binds monovalent Cu in oxides too weakly against divalent Cu and the metal, by about 0.1 eV for each Cu atom in our test against measurement. So it makes Cu₂O unstable against CuO and Cu, though the real one is stable.", "Without a U, the gap in r²SCAN+rVV10 of a compound with moments on an open d shell can be several times too narrow.", "r²SCAN+rVV10 can choose the wrong magnetic order, or give one to a crystal that really has none."], "caution": "Some of these results are doubtful; see the notes after them.", "structure": {"cell": {"a": 12.43, "b": 4.637, "c": 8.043, "beta": 111.8}, "sites": [["Cu", "4a", 0, 0, 0], ["S", "8f", 0.1296, 0.4165, 0.3261], ["O", "4e", 0, 0.5991, 0.25], ["O", "8f", 0.1211, 0.2383, 0.4763], ["O", "8f", 0.1217, 0.2245, 0.1729]], "relaxed_in": "r²SCAN+rVV10", "starting_structure": "a calculated one from the Open Quantum Materials Database"}, "values": {"electronic_permittivity": 3.15, "refractive_index": 1.77, "principal_refractive_indices": [1.702, 1.728, 1.889], "birefringence": 0.187, "reflectance_below_the_gap": 0.078, "electronic_polarisability_Å3_per_formula_unit": 10.7, "electronic_permittivity_tensor": [[2.96, 0, -0.2], [0, 2.99, 0], [-0.2, 0, 3.5]], "born_charges_e": [{"site": "Cu", "mean": 2.03, "tensor": [[1.56, -0.44, -0.32], [-0.14, 2.34, 0.23], [-0.29, 0.96, 2.2]]}, {"site": "S", "mean": 2.5, "tensor": [[2.3, -0.94, -0.4], [-0.73, 1.71, -0.15], [-0.48, -0.39, 3.51]]}, {"site": "O1", "mean": -1.61, "tensor": [[-2.37, 0, -0.6], [0, -1.19, 0], [-0.62, 0, -1.27]]}, {"site": "O2", "mean": -1.36, "tensor": [[-1.16, -0.28, 0.22], [-0.42, -1.07, 0.3], [0.96, 1.15, -1.86]]}, {"site": "O3", "mean": -1.35, "tensor": [[-0.73, 0.55, 0.64], [-0.01, -1.21, -0.65], [-0.02, -1.06, -2.12]]}]}, "ground_state": {"method": "r²SCAN+rVV10", "program": "dft", "energy_above_hull_meV_per_atom": 101, "magnetic_order": "antiferromagnetic"}, "notes_on_the_results": {"notes": ["Where the gap without exact exchange is narrow or closed, as it is here, HSE06's electronic permittivity can be far off."]}, "run_times": {"this_property": ["HSE06 single point (32 atoms, 18 k-points, spin-polarised): 36 s on 16 vCPUs (AMD EPYC).", "HSE06 DFPT permittivity and Born charges with their ground state (32 atoms, 18 k-points, further k-points of its own for the field's response, spin-polarised): 4.9 min on 32 vCPUs (AMD EPYC).", "Together these used 2.8 vCPU-hours."]}}